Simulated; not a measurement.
{"formula": "RbNaMgP2O7", "space_group": "Pna2_1", "property": "orbital make-up of the electronic states", "method": {"name": "r²SCAN, with Löwdin's projections of the states", "program": "our DFT code", "known_error": "In our tests on 61 crystals, our DFT code and VASP agreed within 0.05 eV on a centre and 1 point on a share nine times in ten, but another choice of orbitals often changes a share by 10 to 60% of itself, and typically moves a centre by 0.1 eV, or by 0.3 for an early metal's d and 0.7 for a metal's p."}, "notes": ["Our DFT code projects the states on free atoms' orbitals, made orthogonal by Löwdin's method, and our own script averages over energy, so counts and shares are approximate.", "A shell's centre is the mean energy of the middle 80% of its filled states, over all its element's atoms, and its marks are the means around their 10% and 90% points. Its count includes its share of the bonds, so a formally empty shell has one too.", "What a shell has below the lowest energy that is counted, as in the 2s bands of N, O and F, is left out, so its count can be short.", "Energies are from the valence-band top, and states are counted down to −12 eV, or −17 for Rb 4p. A shell may have gaps between its marks, so its centre is a mean and needn't be a level. Weight in a distant band can pull a mark far out, and the centre too.", "The shares of the highest filled and the lowest empty state are means over any states that are degenerate with them. Those within 0.3 eV can differ, since a flatter band nearby can outweigh that state.", "These states are calculated without spin–orbit coupling, which would split Rb 4p.", "The remaining notes are on the crystal's structure and ground state.", "The gap in r²SCAN is typically 20 to 30% too narrow, by our tests."], "caution": "Some of these results are doubtful; see the notes after them.", "structure": {"cell": {"a": 14.702, "b": 5.161, "c": 9.472}, "sites": [["Rb", "4a", 0.0929, 0.0126, 0], ["Na", "4a", 0.1471, 0.5453, 0.3319], ["Mg", "4a", 0.1835, 0.0073, 0.5854], ["P", "4a", 0.0531, 0.4863, 0.6161], ["P", "4a", 0.2164, 0.4978, 0.7757], ["O", "4a", 0.0458, 0.5252, 0.1527], ["O", "4a", 0.0847, 0.7421, 0.5531], ["O", "4a", 0.0873, 0.2633, 0.5246], ["O", "4a", 0.107, 0.4565, 0.7684], ["O", "4a", 0.2341, 0.784, 0.7474], ["O", "4a", 0.2419, 0.413, 0.9234], ["O", "4a", 0.2432, 0.8156, 0.1661]], "relaxed_in": "r²SCAN", "starting_structure": "a measured one from the Crystallography Open Database"}, "values": {"filled_shells": {"Rb 4p": {"electrons_per_atom": 6.0, "centre_eV": -8.63, "lower_mark_eV": -8.7, "upper_mark_eV": -8.5}, "P 3p": {"electrons_per_atom": 1.1, "centre_eV": -5.09, "lower_mark_eV": -8.3, "upper_mark_eV": -2.5}, "O 2p": {"electrons_per_atom": 5.1, "centre_eV": -2.77, "lower_mark_eV": -6.3, "upper_mark_eV": -0.7}}, "shares_within_0.3_eV_of_the_valence_band_top_percent": {"O 2p": 99, "the rest": 1}, "shares_within_0.3_eV_of_the_conduction_band_bottom_percent": {"O 2p": 2, "the rest": 98}, "shares_of_the_highest_filled_state_percent": {"O 2p": 99, "the rest": 1}, "shares_of_the_lowest_empty_state_percent": {"the rest": 99}}, "ground_state": {"method": "r²SCAN", "program": "our DFT code", "energy_above_hull_meV_per_atom": 0, "magnetic_order": "none"}, "notes_on_the_results": {"notes": ["The highest energy at which Rb 4p holds most of the states is −8.49 eV, and the next band begins 0.95 eV above that.", "The rest of the states lies in shells that aren't named, such as most elements' outer s, or in no orbital, as between the atoms. At the conduction-band bottom it is so large that the named shells are a poor description. Most metals' empty p shells aren't projected on, so their neighbours' counts and shares take in part of that weight."]}, "run_times": {"this_property": ["Our DFT code, r²SCAN single point with density of states (48 atoms, 45 k-points, 264-point k-mesh for the density of states): 4.0 min on 16 vCPUs (AMD EPYC)."]}}